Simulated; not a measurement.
{"step": "CHNH* → CH* + NH*", "face": "hexagonal MoSi₂(10-11)", "about": "Part of a network of reactions for the thermal atomic layer deposition of MoSi2 on itself. The slab was cut from the crystal at rev-vdW-DF2's lattice (a = 4.612, c = 6.600 Å), and is 6.8 Å thick, with its lowest 45% of atoms held and Si outermost. In rev-vdW-DF2 it had the lowest surface energy, by only 0.7%, of 24 endings of 6 low-index faces that aren't polar, each in its smallest cell, at chemical potentials midway between those of the film's equilibria with its two neighbouring solids. In rev-vdW-DF2's tests of this slab with Cl, CO and an adatom, a finer k-mesh than the energies' moved an energy of adsorption by up to 0.02 eV (1.5%), a wider cell (where the site was the same) by 0.02 eV (1.3%), and more held layers by 0.03 eV (2.0%), where the percentages are of those energies' mean size. The solid MoSi2 of a cycle's reactions is the usual form, against which this one's static energy is +0.028 eV an atom in rev-vdW-DF2. The film is taken to be this form of the crystal, though it may grow in another, or be amorphous.", "method": "Plane-wave PAW DFT in our DFT code. rev-vdW-DF2 made the structures and vibrations, from starts that learned potentials proposed, and r²SCAN+rVV10, optB88-vdW and RPBE are single points on those structures. optB88-vdW is close kin to rev-vdW-DF2, so their agreement shows little, and RPBE has no dispersion, so it binds large fragments too weakly. A star marks what is adsorbed. Each fragment is alone in its cell on a clean face, where a film that grows is crowded and rough. Energies are electronic, with no zero-point energy unless they say so. The slab is Mo18Si42, with its lowest 27 atoms held, in a cell of 1.07 nm² by 22.5 Å, with a dipole correction. Its k-mesh is 2×2 shifted for structures and 3×3 for energies, which are extrapolated from a Gaussian smearing of 0.2 eV. Each energy had a search for lower electronic states. rev-vdW-DF2's also tested for a magnet, and the other methods have spin only where it found one. Wavenumbers are with the slab held still, so by the reduced mass the stretch of a bond to one of its atoms is too low, by up to about half where that atom is much the lighter. Reactants and products are each at their lowest found, and apart, from runs that aren't among those timed here. Atoms count as bonded within 1.22 times the sum of their covalent radii plus 0.1 Å, and hollows of different stacking aren't told apart.", "search": "The learned potential PET-MAD began 18 scans and 40 guesses with the bonds half made, and refined the lowest, which it also tried at 24 other places. Another learned potential climbed from 32 copies of the lowest tops. DFT tried 4 of the lowest paths, and a lower one may exist. Moves between sites and conformers are taken to be faster than the step. One calculator jumped between all these structures, which is the likely cause of any warning on its trajectory's energy.", "known_errors": ["Against 15 barriers of small molecules on Ru, Rh, Ir and NiAl, derived from measurements (three are those of functionals that match molecular beams, one of them RPBE), the mean absolute error was 0.41 eV (46% of the mean size) in rev-vdW-DF2, 0.50 (55%) in r²SCAN+rVV10, 0.35 (39%) in optB88-vdW and 0.16 (18%) in RPBE. On average rev-vdW-DF2 put the 7 from the gas 0.56 eV (77%) too low, the 5 splittings on the surface 0.29 eV (31%) too low and the 3 recombinations 0.28 eV (22%) too high. In rev-vdW-DF2, 29 differences between them of over 0.2 eV (0.87 on average) were 58% off, and 86% had the right sign. So rev-vdW-DF2 missed our pass mark (0.2 eV and 25%, with differences under 50% off and 85% right in sign). RPBE met it. Trends between faces are barely tested. No measured case had a halogen, a precursor or a large ligand, or was on Mo or a silicide.", "A random 162 steps were searched again on PET-MAD alone, about three times as hard and from another seed. In rev-vdW-DF2 its top was over 0.1 eV lower (about 14% of a typical barrier) in 24, and that much higher in 11. Only 10 of the lower ones were converged saddles that lead to the products, and those were at most 0.5 eV lower.", "As a test of the program alone, VASP made r²SCAN+rVV10 single points on the same structures for 1099 steps of smaller fragments without spin. Its barriers differed from our DFT code's by a mean 0.004 eV (0.6% of their mean size), and by at most 0.03."], "outcome": "The top is a saddle that was converged on DFT's forces, with a negative curvature along its mode. DFT relaxations from its two sides gave the structures before and after it. Those could stop at 0.05 eV/Å, so either may be a shelf and no true minimum.", "top_above_the_reactants_eV": {"rev-vdW-DF2": 1.14, "r²SCAN+rVV10": 1.2, "optB88-vdW": 1.08, "RPBE": 1.16, "range": "0.12 eV, 10% of their mean size (0.12 eV without RPBE)"}, "reaction_energy_eV": {"rev-vdW-DF2": -0.34, "r²SCAN+rVV10": -0.46, "optB88-vdW": -0.34, "RPBE": -0.37, "range": "0.12 eV, 32% of their mean size (0.12 eV without RPBE)", "signs": "agree"}, "rates": {"about": "By transition-state theory, at kT/h over the highest in free energy of the top and the two sides, with no tunnelling, diffusion or count of equivalent paths. Where two fragments meet, a constant is per site, and is to be multiplied by both coverages. The adsorbate's atoms vibrate harmonically on a rigid slab, with imaginary modes and those under 50 cm⁻¹ raised to that, which understates the entropy of what is loosely bound.", "°C": [200, 300, 400], "forward": {"rev-vdW-DF2_zero_point_change_to_the_top_eV": -0.1, "rev-vdW-DF2_prefactor_over_the_top_at_300_°C_per_s": "1.4e+13", "log10_rate_constant_per_s": {"rev-vdW-DF2": [2.0, 4.0, 5.5], "r²SCAN+rVV10": [1.3, 3.5, 5.0], "optB88-vdW": [2.7, 4.6, 5.9], "RPBE": [1.8, 3.8, 5.3], "range": [1.4, 1.1, 0.9], "range_without_RPBE": [1.4, 1.1, 0.9]}}, "backward": {"rev-vdW-DF2_zero_point_change_to_the_top_eV": -0.04, "rev-vdW-DF2_prefactor_over_the_top_at_300_°C_per_s": "9.7e+12", "log10_rate_constant_per_s": {"rev-vdW-DF2": [-2.3, 0.4, 2.3], "r²SCAN+rVV10": [-4.3, -1.3, 0.9], "optB88-vdW": [-1.7, 0.9, 2.8], "RPBE": [-2.9, -0.1, 1.9], "range": [2.6, 2.2, 1.9], "range_without_RPBE": [2.6, 2.2, 1.9]}}}, "in_rev-vdW-DF2": {"apart": {"CHNH*": "C to 1 Mo and 1 Si; N to 1 Mo and 1 Si", "CH*": "C to 1 Mo and 3 Si", "NH*": "N to 1 Mo and 2 Si"}, "along_the_path": {"before": {"eV_against_the_top_on_the_structures_mesh": -1.05, "parting_C1–N3_Å": 1.49, "bonded": "C to 1 Mo and 1 Si; N to 1 Mo and 1 Si"}, "top": {"eV_against_the_top_on_the_structures_mesh": 0.0, "parting_C1–N3_Å": 2.41, "bonded": "C to 1 Mo and 1 Si; N to 1 Mo and 1 Si"}, "after": {"eV_against_the_top_on_the_structures_mesh": -0.02, "parting_C1–N3_Å": 2.74, "bonded": "C to 1 Mo and 1 Si; N to 1 Mo and 1 Si"}}, "at_the_top": {"bonds_to_the_slab_Å": {"C1–Si(s)": [1.87], "C1–Mo(s)": [2.07], "N3–Si(s)": [1.72], "N3–Mo(s)": [2.24]}, "own_bonds_Å": {"C1–H2": 1.09, "N3–H4": 1.02}, "bader_charge_e": -2.06, "bader_charges_e": {"C1": -1.0, "H2": 0.07, "N3": -1.5, "H4": 0.36}, "work_function_eV": {"clean": 5.07, "with_it": 4.75}, "d_band_centre_of_the_bonded_atoms_when_clean_eV": -0.19, "largest_move_of_a_slab_atom_Å": 0.42, "wavenumbers_cm-1": "205i 248 353 496 565 608 650 716 822 861 3060 3379", "structure_Å": "C1 0.00 0.00 0.55; H2 0.39 -0.05 1.57; N3 0.99 -2.18 0.32; H4 1.53 -2.50 1.13; Mo(s) 0.73 0.93 -1.15; Si(s) -1.73 -0.54 0.09; Mo(s) 2.10 -1.89 -1.61; Si(s) -0.17 -3.16 -0.48"}}, "run_times": ["a search for a fragment's poses with the learned potential PET-MAD (64 atoms): 224 s on 16 vCPUs (Intel Xeon).", "a search for a step's saddles with the learned potential PET-MAD (64 atoms): 1,004 s on 16 vCPUs (Intel Xeon).", "rev-vdW-DF2 search for a saddle and its ends in our DFT code, with the learned potential PET-MAD choosing the steps, 2 runs (64 atoms): 316 to 865 s each on 16 vCPUs (AMD EPYC, Intel Xeon).", "rev-vdW-DF2 relaxation of a slab in our DFT code (60 atoms): 35 s on 16 vCPUs (Intel Xeon).", "rev-vdW-DF2 single point on a slab in our DFT code, with a search for lower electronic states, 3 runs (60 to 64 atoms): 17 to 202 s each on 16 vCPUs (AMD EPYC).", "r²SCAN+rVV10 single point on a slab in our DFT code, with a search for lower electronic states, 2 runs (60 to 64 atoms): 61 to 190 s each on 16 vCPUs (AMD EPYC, Intel Xeon).", "optB88-vdW single point on a slab in our DFT code, with a search for lower electronic states, 2 runs (60 to 64 atoms): 25 to 101 s each on 16 vCPUs (AMD EPYC, Intel Xeon).", "RPBE single point on a slab in our DFT code, with a search for lower electronic states, 2 runs (60 to 64 atoms): 27 to 34 s each on 16 vCPUs (AMD EPYC, Intel Xeon).", "searches for saddles and their ends with a learned potential, and not DFT (64 atoms): 16 s on one shared H100.", "rev-vdW-DF2 force constants of an adsorbate by finite differences in our DFT code (64 atoms): 185 s on 16 vCPUs (AMD EPYC)."]}